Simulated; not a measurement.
{"formula": "Zr2RuRh", "space_group": "P4/mmm", "property": "Mössbauer parameters", "of": {"nucleus": "99Ru"}, "method": {"name": "r²SCAN", "program": "dft", "known_error": "In our tests its isomer shifts missed 11 measured ones by 0.06 mm/s on average, of a range of 1.9."}, "notes": ["The parameters are for atoms at rest. Velocities are for the γ ray of 89.4 keV. The coupling is eQVzz, for the excited level's tabulated quadrupole moment Q of +231 mb (Stone, IAEA, INDC(NDS)-0833, 2021).", "The isomer shift is against Ru metal, from the density at the nucleus by a straight line that is fitted to the measured shifts of 11 sites. Four of those are complex ions, which we calculated in salts of our own choice. We haven't compared this nucleus's calculated couplings with measured ones."], "values": {"sites": {"Ru": {"isomer_shift_mm_per_s": -0.05, "quadrupole_coupling_mm_per_s": 0.07, "Vzz_1e21_V_per_m2": 0.91, "asymmetry": 0, "Vzz_axis": "along c"}}}, "structure": {"cell": {"a": 3.282, "c": 6.489}, "sites": [["Zr", "2g", 0, 0, 0.249], ["Ru", "1c", 0.5, 0.5, 0], ["Rh", "1d", 0.5, 0.5, 0.5]], "relaxed_in": "r²SCAN", "starting_structure": "a calculated one from the Alexandria database"}, "ground_state": {"method": "r²SCAN", "program": "dft", "energy_above_hull_meV_per_atom": 41, "magnetic_order": "none"}, "notes_on_the_results": {"notes": ["By Löwdin's projections, Ru's d orbitals hold 7.44 electrons, and dxy + dx²−y² − (dxz + dyz)/2 − dz² is −0.01, with z along the axis of Vzz. These counts move charge from anions to cations, so they compare only between sites with like neighbours, and to about 0.03 electron. A positive imbalance makes Vzz more positive, but uneven p orbitals, which aren't counted, often outweigh it."]}, "run_times": {"this_property": ["r²SCAN single point with electric field gradients (4 atoms, 13,824 k-points): 13 s on 16 vCPUs (AMD EPYC).", "r²SCAN single point with electric field gradients (4 atoms, 5,776 k-points): 23 s on 4 vCPUs (AMD EPYC).", "r²SCAN single point (4 atoms, 2,800 k-points): 19 s on 4 vCPUs (AMD EPYC).", "Together these used 6.3 vCPU-minutes."]}}